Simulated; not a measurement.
{"formula": "SrMgAsF", "space_group": "P4/nmm", "property": "relaxed structure and formation energy", "method": {"name": "r²SCAN", "program": "dft", "known_error": "On compounds other than oxides and halides in our tests, it missed measured formation enthalpies by 0.06 eV per atom and volumes by 1.6% on average. Its competing phases and elements may have used any of our builds. Put on one zero, their energies agreed within 0.13 meV per atom in nine of ten, but about one magnetic run in fifty ended in another state."}, "notes": ["A learned potential took the relaxation's first steps, and DFT finished it. No distortion of lower symmetry was looked for, except any that an order of spins or orbitals brings, so the crystal may be unstable against one.", "The hull is built from a list of measured and predicted phases of these elements, in the same method. Most of those were relaxed by a learned potential and then loosely by DFT, which in a few left the potential's cell as it was.", "The formation energy is relative to fcc Sr (ferromagnetic in r²SCAN, unlike the real metal; the moments lower that metal by about 8 meV per Sr atom), hcp Mg, black As (not its usual form) and F₂ molecules.", "Our list of phases has no other structure of this formula, so none was compared.", "The gap in r²SCAN is typically 20 to 30% too narrow, by our tests."], "structure": {"origin_choice": 2, "cell": {"a": 4.261, "c": 9.153}, "sites": [["Sr", "2c", 0.25, 0.25, 0.3567], ["Mg", "2a", 0.75, 0.25, 0], ["As", "2c", 0.25, 0.25, 0.8263], ["F", "2b", 0.75, 0.25, 0.5]], "relaxed_in": "r²SCAN", "before_relaxation": {"source": "a calculated one, made by putting other elements into a structure from the Materials Project or the Crystallography Open Database and relaxing it with the learned potential PET-OMat", "space_group": "P4/nmm", "origin_choice": 2, "cell": {"a": 4.279, "c": 9.295}, "sites": [["Sr", "2c", 0.25, 0.25, 0.3541], ["Mg", "2a", 0.75, 0.25, 0], ["As", "2c", 0.25, 0.25, 0.8261], ["F", "2b", 0.75, 0.25, 0.5]]}}, "values": {"formation_energy_eV_per_atom": -2.297, "energy_above_hull_meV_per_atom": 19, "cohesive_energy_eV_per_atom": 4.11, "band_gap_eV": 1.94, "gap_is_direct": true, "least_direct_gap_eV": 1.94, "density_g_per_cm3": 4.11, "volume_Å3_per_atom": 20.77, "magnetic_order": "none", "dimensions_of_bonding": 3, "is_polar": false, "nearest_neighbours_Å": {"Sr–F": 2.5, "Mg–As": 2.66}, "neighbours": {"Sr": "4 F at 2.50 Å and 4 As at 3.45 Å [SrF₄As₄ square antiprism]", "Mg": "4 As at 2.66 Å [MgAs₄ tetrahedron]", "As": "4 Mg at 2.66 Å and 4 Sr at 3.45 Å", "F": "4 Sr at 2.50 Å"}, "shortest_distances_of_other_pairs_Å": {"Mg–Mg": 3.01, "Sr–Mg": 3.9, "Sr–Sr": 3.99}, "lowest_mixture_of_other_formulas": [{"formula": "SrMg2As2", "space_group": "P-3m1", "share_of_atoms": 0.625, "formation_energy_eV_per_atom": -1.161, "structure_is_from": "the Materials Project"}, {"formula": "SrF2", "space_group": "Fm-3m", "share_of_atoms": 0.375, "formation_energy_eV_per_atom": -4.24, "structure_is_from": "the Materials Project"}], "energy_above_that_mixture_meV_per_atom": 19}, "notes_on_the_results": {"notes": ["Through its 4 As and 4 F, Sr shares faces with 4 Sr, edges with 4 Sr and 4 Mg, and corners with 4 Sr and 8 Mg. Through its 4 As, Mg shares edges with 4 Sr and 4 Mg, and corners with 8 Sr and 4 Mg (Mg–As–Mg 107°).", "No moments survive from a start with parallel spins.", "The band gap is direct, at Γ."]}, "run_times": {"relaxation_and_ground_state": ["The learned potential PET-MAD, first guess at the structure, which DFT may not use (8 atoms): 12 s on 4 vCPUs (AMD EPYC).", "r²SCAN single point, 2 runs (8 atoms): 11 s (216 k-points) and 12 s (64 k-points, spin-polarised) on 4 vCPUs (AMD EPYC).", "r²SCAN relaxation (8 atoms, 64 k-points, 5 steps): 11 s on 4 vCPUs (AMD EPYC).", "r²SCAN single point with band energies, 2 runs (8 atoms, 64 k-points): 9 s (bands at 10 k-points) and 11 s (bands at 58 k-points) on 4 vCPUs (AMD EPYC).", "Together these used 4.4 vCPU-minutes."]}}